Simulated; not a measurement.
{"formula": "As2S3", "space_group": "P2_1/c", "property": "relaxed structure and ground state", "method": {"name": "PBE", "program": "VASP 6.6.1", "in_general": "The crystal is relaxed with density functional theory in VASP, a plane-wave PAW code, using PBE, a GGA functional, with spin. DFT starts from a learned potential's guess (PET-MAD or PET-OMat) where that lies near the starting structure, and from the starting structure too where the guess goes far. A few collinear magnetic orders are tried wherever a moment survives, and the relaxation keeps the starting symmetry unless such an order lowers it. All this is at 0 K, for perfectly ordered crystals, without zero-point energy, spin–orbit coupling, a Hubbard U or long-range dispersion forces. VASP gives the energies, forces and stresses, and our own optimiser moves the atoms and the cell, with the stress corrected for the finite cutoff."}, "caution": "Some of these results are doubtful; see the notes after them.", "structure": {"cell": {"a": 4.66, "b": 11.146, "c": 12.22, "beta": 112.13}, "sites": [["As", "4e", 0.0211, 0.313, 0.2295], ["As", "4e", 0.3158, 0.1802, 0.0236], ["S", "4e", 0.1057, 0.7328, 0.1212], ["S", "4e", 0.1111, 0.1307, 0.1619], ["S", "4e", 0.4585, 0.6397, 0.9071]], "relaxed_in": "PBE", "starting_structure": "a measured one from the Crystallography Open Database", "before_relaxation": {"space_group": "P2_1/c", "cell": {"a": 4.256, "b": 9.577, "c": 12.191, "beta": 109.75}, "sites": [["As", "4e", 0.098, 0.3083, 0.2353], ["As", "4e", 0.374, 0.1788, 0.0132], ["S", "4e", 0.0634, 0.7065, 0.1223], ["S", "4e", 0.1627, 0.1028, 0.1526], ["S", "4e", 0.3934, 0.6213, 0.9015]]}}, "values": {"volume_Å3_per_atom": 29.4, "density_g_per_cm3": 2.78, "formation_energy_eV_per_atom": -0.139, "band_gap_eV": 2.06, "least_direct_gap_eV": 2.23, "magnetic_order": "none"}, "measured": ["Measured at an unlisted temperature: a = 4.256 Å, b = 9.577 Å, c = 12.191 Å and β = 109.75° (Mullen and Nowacki, Zeitschrift für Kristallographie 136, 48, 1972; COD 9008211). The relaxed volume is 25.7% larger. In the measured cell, the relaxed fractional coordinates put every atom within 0.39 Å of its measured place."], "notes_on_the_results": {"notes": ["Relaxed As₂S₃: space group P2_1/c, 20 atoms in the primitive cell, 29.40 Å³ per atom, 2.78 g/cm³", "Neighbours: As1 has 3 S (2 at 2.29 and 1 at 2.30 Å) [AsS₃ trigonal pyramid]. As2 has 3 S (1 at 2.28 and 2 at 2.30 Å) [AsS₃ trigonal pyramid]. S1 has 2 As at 2.30 Å (93° apart). S2 has 2 As at 2.29 and 2.30 Å (104° apart). S3 has 2 As at 2.28 and 2.29 Å (105° apart).", "The strongest bonds, judged by their lengths, form layers, and the shortest contact between those is S–S at 3.79 Å.", "DFT ends in this structure both from the starting structure and from a learned potential's guess.", "Formation energy: −0.139 eV per atom, from grey As (space group R-3m) and orthorhombic S₈ (space group Fddd).", "Magnetism: no moments survive from a start with parallel spins.", "Band gap (PBE): 2.06 eV, indirect, from the zone-boundary point k = (0.5, 0, 0) to Γ. The least direct gap is 2.23 eV, at a point near k = (0, 0, 0.17). Here k is in the reciprocal axes of the conventional cell."], "on_the_method": {"caveats": ["Its layers, chains or molecules are all but unbound in this functional, so its volume probably depends on where the relaxation stopped."]}}, "run_times": {"this_calculation": ["VASP, PBE single point, 2 runs (20 atoms, spin-polarised, light settings): 49 s (12 k-points) and 51 s (8 k-points) on 32 vCPUs (Intel Xeon).", "The learned potential PET-OMat, finite-difference Hessian to precondition DFT's relaxation, 5 runs (20 atoms): 9 to 10 s each on 4 vCPUs, summing to 48 s.", "VASP, PBE relaxation, 5 runs (20 atoms): from 2.6 min (6 k-points, 7 steps) to 6.5 min (8 k-points, 11 steps) on 32 vCPUs, summing to 21 min.", "VASP, PBE single point with band energies (20 atoms, 20 k-points, bands at 109 k-points): 4.5 min on 32 vCPUs (Intel Xeon).", "Together these used 14 vCPU-hours."]}}